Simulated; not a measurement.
{"formula": "TiGe2", "space_group": "P6_222", "property": "relaxed structure and formation energy", "method": {"name": "r²SCAN", "program": "dft", "known_error": "On alloys and other crystals with few anions or none in our tests, it missed measured formation enthalpies by 0.05 eV per atom and volumes by 1.5% on average. Its competing phases and elements may have used one too. Put on one zero, their energies agreed within 0.13 meV per atom in nine of ten, but about one magnetic run in fifty ended in another state."}, "notes": ["A learned potential took the relaxation's first steps, and DFT finished it. No distortion of lower symmetry was looked for, except any that an order of spins or orbitals brings, so the crystal may be unstable against one.", "The hull is built from a list of measured and predicted phases of these elements, in the same method. Most of those were relaxed by a learned potential and then loosely by DFT, which in a few left the potential's cell as it was.", "In our tests the cohesive energies of 22 transition metals missed by 0.4 eV per atom on average, and a compound carries its elements' errors in proportion.", "The states at the Fermi level are averaged over about 0.1 eV.", "The formation energy is relative to ω-Ti (lower in r²SCAN than its usual form) and diamond Ge."], "structure": {"cell": {"a": 4.918, "c": 6.782}, "sites": [["Ti", "3c", 0.5, 0, 0], ["Ge", "6i", 0.1661, 0.3322, 0]], "relaxed_in": "r²SCAN", "before_relaxation": {"source": "a calculated one from the Alexandria database", "space_group": "P6_222", "cell": {"a": 4.953, "c": 6.821}, "sites": [["Ti", "3c", 0.5, 0, 0], ["Ge", "6i", 0.1666, 0.3332, 0]]}}, "values": {"formation_energy_eV_per_atom": -0.38, "energy_above_hull_meV_per_atom": 62, "cohesive_energy_eV_per_atom": 4.53, "band_gap_eV": 0.0, "states_at_fermi_level_per_eV_per_atom": 0.42, "unenhanced_sommerfeld_coefficient_mJ_per_K2_per_mol_of_atoms": 1.0, "density_g_per_cm3": 6.77, "volume_Å3_per_atom": 15.79, "magnetic_order": "none", "dimensions_of_bonding": 3, "is_polar": false, "nearest_neighbours_Å": {"Ge–Ge": 2.67, "Ti–Ge": 2.67}, "neighbours": {"Ti": "10 Ge (4 at 2.67 and 6 at 2.84 Å) and 4 Ti at 3.34 Å", "Ge": "5 Ge (2 at 2.67, 1 at 2.83 and 2 at 2.84 Å) and 5 Ti (2 at 2.67 and 3 at 2.84 Å)"}, "lowest_mixture_of_other_formulas": [{"formula": "Ti5Ge4", "space_group": "Pnma", "share_of_atoms": 0.6, "formation_energy_eV_per_atom": -0.737, "structure_is_from": "the Materials Project"}, {"formula": "Ge", "share_of_atoms": 0.4}], "energy_above_that_mixture_meV_per_atom": 62}, "measured": ["Measured on TiGe2 (Fddd): band gap 0 eV (metallic, no gap).", "Measured on TiGe2 (TiSi2 type, Fddd): density 6.69 g/cm³ (X-ray).", "Measured on TiGe2 (Fddd): volume 15.97 Å³/atom (diffraction)."], "notes_on_the_results": {"notes": ["Another structure of this formula, one built by analogy with a form of HfGe₂, in space group Cmcm, lies 24 meV per atom below the crystal. That structure has a formation energy of −0.403 eV per atom and 16.1 Å³ per atom, and is listed with 6 atoms in its primitive cell. On its own mesh of k-points, that structure's gap is zero in r²SCAN.", "Another structure of this formula, one from the Materials Project in space group Fddd, lies 14 meV per atom below the crystal.", "No lower state came from starting with parallel or opposed spins."]}, "run_times": {"relaxation_and_ground_state": ["The learned potential PET-MAD, first guess at the structure, which DFT may not use (9 atoms): 11 s on 4 vCPUs (Intel Xeon).", "r²SCAN single point, 9 runs: from 10 s (9 atoms, 294 k-points, light settings) to 20 s (9 atoms, 294 k-points, spin-polarised, light settings) on 4 vCPUs (AMD EPYC), summing to 2.2 min.", "r²SCAN single point, 3 runs (18 atoms, spin-polarised, light settings): from 13 s (147 k-points) to 17 s (144 k-points) on 16 vCPUs (AMD EPYC), summing to 45 s.", "r²SCAN relaxation (9 atoms, 384 k-points, 6 steps): 24 s on 4 vCPUs (AMD EPYC).", "r²SCAN single point with band energies (9 atoms, 384 k-points, bands at 152 k-points): 10 s on 16 vCPUs (AMD EPYC).", "Together these used 26 vCPU-minutes."]}}